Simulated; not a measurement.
{"fragment": "Al(C2H5)3Cl", "formula": "AlC6H15Cl", "face": "RhAl(110)", "about": "Part of a network of reactions for the thermal atomic layer deposition of RhAl on itself. The slab was cut from the crystal at rev-vdW-DF2's lattice (a = 2.990 Å), and is 6.4 Å thick, with its lowest 50% of atoms held and Al and Rh outermost. In rev-vdW-DF2 it had the lowest surface energy of 8 endings of 5 low-index faces that aren't polar, each in its smallest cell, at chemical potentials midway between those of the film's equilibria with its two neighbouring solids. In rev-vdW-DF2's tests of this slab with Cl, CO and an adatom, a finer k-mesh than the energies' moved an energy of adsorption by up to 0.04 eV (2.3%), a wider cell (where the site was the same) by 0.009 eV (0.5%), and more held layers by 0.06 eV (3.7%), where the percentages are of those energies' mean size.", "method": "Plane-wave PAW DFT. rev-vdW-DF2 made the structures and vibrations, from starts that learned potentials proposed, and r²SCAN+rVV10, optB88-vdW and RPBE are single points on those structures. optB88-vdW is close kin to rev-vdW-DF2, so their agreement shows little, and RPBE has no dispersion, so it binds large fragments too weakly. A star marks what is adsorbed. Each fragment is alone in its cell on a clean face, where a film that grows is crowded and rough. Energies are electronic, with no zero-point energy unless they say so. The slab is Al32Rh32, with its lowest 32 atoms held, in a cell of 1.01 nm² by 27.5 Å, with a dipole correction. Its k-mesh is 2×2 shifted for structures and 3×3 for energies, which are extrapolated from a Gaussian smearing of 0.2 eV. Each energy had a search for lower electronic states. rev-vdW-DF2's also tested for a magnet, and the other methods have spin only where it found one. Free molecules and solids were relaxed in rev-vdW-DF2 too, in cells and meshes of their own, and each method has one cutoff for them and the slab. Atoms count as bonded within 1.22 times the sum of their covalent radii plus 0.1 Å, and hollows of different stacking aren't told apart. Wavenumbers are with the slab held still, so by the reduced mass the stretch of a bond to one of its atoms is too low, by up to about half where that atom is much the lighter.", "search": "The learned potential PET-MAD relaxed 112 starts, which were made by docking it at random sites. It then tried 96 changes to the lowest. Another learned potential relaxed 144 more starts. DFT relaxed 5 of the proposed structures.", "known_errors": ["Against 9 binding energies of H, O and small molecules on Ru, Rh and Ir, derived from measurements, the mean absolute error was 0.33 eV (29% of the mean size) in rev-vdW-DF2, 0.49 (43%) in r²SCAN+rVV10, 0.33 (29%) in optB88-vdW and 0.29 (25%) in RPBE. In rev-vdW-DF2, all of them were too strong. RPBE's error is mostly that of NH₃ and two alkanes, which it binds too weakly or not at all. In rev-vdW-DF2, 7 differences between them of over 0.2 eV (0.61 on average) were 25% off, and 100% had the right sign. So rev-vdW-DF2 missed our pass mark (0.2 eV and 25%, with differences under 50% off and 85% right in sign). Trends between faces are barely tested. No measured case had a halogen, a precursor or a large ligand, or was on Mo or a compound.", "In all 26 whole reactions that were checked against tabulated enthalpies (of metal halides, carbonyls and RuO₄), all four methods put the way from the gaseous precursor to the film too far uphill, by a mean 1.6 to 1.9 eV a molecule (47% to 57% of the mean size). Their spread doesn't show this error, and how it's shared among the steps is unknown.", "A random 75 early fragments were searched again, about three times as hard and from another seed. In rev-vdW-DF2 that found a state over 0.1 eV lower (3% of a mean formation energy) in 6 of them, by at most 0.8 eV. The larger ones among them had had about 50 to 65 starts on PET-MAD, where later ones have 112."], "first_starts_that_became_something_else_on_PET-MAD": {"Al(C2H5)3* + Cl*": 46, "Al(C2H5)2Cl* + C2H5*": 12, "Al(C2H5)2* + C2H5* + Cl*": 2}, "formation_energy_eV": {"reaction": "Al(solid) + 6 CH4(g) + HCl(g) → Al(C2H5)3Cl* + 5 H2(g)", "rev-vdW-DF2": 2.01, "r²SCAN+rVV10": 2.19, "optB88-vdW": 1.66, "RPBE": 4.23, "range": "2.57 eV, 102% of their mean size (0.53 eV without RPBE)", "signs": "agree"}, "in_rev-vdW-DF2": {"bonded": "C to 1 Rh; Cl to 1 Rh", "bonds_to_the_slab_Å": {"C16–Rh(s)": [2.21], "Cl23–Rh(s)": [2.6]}, "own_bonds_Å": {"Al1–C2": 1.97, "C2–C5": 1.54, "Al1–C9": 1.97, "C9–C12": 1.54, "Al1–C16": 2.46, "C16–C19": 1.53, "Al1–Cl23": 2.25}, "bader_charge_e": -0.33, "bader_charges_e": {"Al1": 2.25, "C2": -0.68, "C5": 0.03, "C9": -0.67, "C12": 0.03, "C16": -0.26, "C19": 0.03, "Cl23": -0.75}, "work_function_eV": {"clean": 5.05, "with_it": 4.51}, "d_band_centre_of_the_bonded_atoms_when_clean_eV": -1.61, "largest_move_of_a_slab_atom_Å": 0.16, "wavenumbers_cm-1": "24 31 41 46 59 77 84 88 108 121 132 153 161 166 209 223 225 250 264 304 343 450 524 589 599 646 772 829 895 899 902 935 941 978 986 987 1044 1177 1179 1186 1212 1215 1355 1361 1365 1386 1396 1422 1433 1435 1436 1449 1449 1459 2854 2875 2899 2906 2913 2917 2925 2930 2940 2953 2966 2976 2978 2982 2991", "poses_and_their_eV_above_it_on_the_structures_mesh": [["C to 1 Rh; Cl to 1 Rh", 0.0], ["H to 1 Rh (×2); Cl to 1 Al", 0.01], ["H to 1 Rh; Cl to 1 Rh", 0.06], ["Al to 1 Al and 1 Rh; C to 1 Rh; Cl to 1 Al and 2 Rh", 0.06]], "structure_Å": "Al1 0.00 0.00 3.71; C2 1.52 -1.26 3.71; H3 1.35 -1.96 4.55; H4 1.52 -1.89 2.80; C5 2.91 -0.60 3.86; H6 2.98 0.04 4.75; H7 3.14 0.04 2.99; H8 3.71 -1.35 3.93; C9 -1.12 0.56 5.23; H10 -0.45 1.07 5.94; H11 -1.48 -0.34 5.76; C12 -2.30 1.48 4.88; H13 -2.86 1.79 5.77; H14 -3.02 0.99 4.20; H15 -1.96 2.39 4.37; C16 -1.66 -0.97 2.18; H17 -1.65 0.12 2.38; H18 -0.69 -1.46 2.39; C19 -2.79 -1.65 2.95; H20 -2.65 -1.61 4.04; H21 -2.87 -2.71 2.66; H22 -3.76 -1.18 2.73; Cl23 0.45 1.82 2.47; Rh(s) -1.59 -1.01 -0.03; Rh(s) 0.18 1.47 -0.09"}, "run_times": ["a search for a fragment's poses with the learned potential PET-MAD (87 atoms): 538 s on 16 vCPUs (Intel Xeon).", "relaxations with a learned potential, and not DFT (87 atoms): 32 s on one shared H100.", "rev-vdW-DF2 relaxation of a slab, 6 runs (64 to 87 atoms): 21 to 631 s each on 16 vCPUs (AMD EPYC, Intel Xeon).", "rev-vdW-DF2 single point on a slab, with a search for lower electronic states, 4 runs (64 to 87 atoms): 18 to 255 s each on 16 vCPUs (AMD EPYC, Intel Xeon).", "r²SCAN+rVV10 single point on a slab, with a search for lower electronic states, 2 runs (64 to 87 atoms): 136 to 151 s each on 16 vCPUs (AMD EPYC, Intel Xeon).", "optB88-vdW single point on a slab, with a search for lower electronic states, 2 runs (64 to 87 atoms): 44 to 49 s each on 16 vCPUs (AMD EPYC, Intel Xeon).", "RPBE single point on a slab, with a search for lower electronic states, 2 runs (64 to 87 atoms): 25 to 32 s each on 16 vCPUs (AMD EPYC).", "rev-vdW-DF2 force constants of an adsorbate by finite differences in the DFT code, 4 runs (87 atoms): 388 to 604 s each on 16 vCPUs (AMD EPYC, Intel Xeon)."]}